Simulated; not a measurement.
{"formula": "NH4PH2Se2", "space_group": "Cmme", "property": "refractive index and optical absorption", "method": {"name": "r²SCAN+rVV10 by independent particles, moved to HSE06's gap, without excitons, local fields, phonons or spin–orbit coupling", "program": "dft", "known_error": "In our tests on three crystals of molecules or rare-gas atoms the refractive index was 6 to 9% too high, partly because their relaxed cells are denser than the measured ones."}, "notes": ["Local fields, which are strong in a molecule or a molecular ion, would lower the index most along its bonds, and can halve the birefringence.", "The onsets rest on HSE06's gap, which is too narrow in such crystals, and leave out excitons, which lower a real edge and so take back much of that error, or reverse it. In our two tests, that gap lay 0.3 and 0.4 eV above the measured edge of absorption.", "The remaining notes are on the crystal's structure and ground state.", "In a crystal of molecules, the gap in r²SCAN+rVV10 was typically 35 to 45% narrower than by G₀W₀ in our tests."], "values": {"refractive_index_at_long_wavelengths": 2.08, "electronic_permittivity": 4.39, "refractive_index_at_589_nm": 2.2, "refractive_index_at_589_nm_by_polarisation": {"along a": 1.85, "along b": 2.69, "along c": 2.05}, "birefringence_at_long_wavelengths": 0.637, "birefringence_at_589_nm": 0.836, "abbe_number": 10, "onset_of_direct_absorption_at_1_per_μm_eV": 2.92, "onset_above_band_gap_eV": 0.09, "onset_of_direct_absorption_at_10_per_μm_eV": 3.18, "direct_absorption_at_589_nm_per_μm": 0, "efficiency_of_an_ideal_solar_cell_0.5_μm_thick_by_direct_absorption_percent": 5.3}, "structure": {"cell": {"a": 9.033, "b": 14.168, "c": 4.281}, "sites": [["N", "4a", 0.25, 0, 0], ["H", "8n", 0.1198, 0.25, 0.0608], ["H", "16o", 0.1845, 0.0421, 0.8606], ["P", "4g", 0, 0.25, 0.272], ["Se", "8m", 0, 0.1156, 0.5119]], "relaxed_in": "r²SCAN+rVV10", "starting_structure": "a calculated one, made by putting other elements into a structure from the Materials Project or the Crystallography Open Database and relaxing it with the learned potential PET-OMat"}, "ground_state": {"method": "r²SCAN+rVV10", "program": "dft", "energy_above_hull_meV_per_atom": 0, "magnetic_order": "none"}, "notes_on_the_results": {"notes": ["Every transition is moved up by 0.58 eV, which makes the least direct gap 2.92 eV, as in HSE06. The band gap in HSE06 is 2.83 eV, and without phonons nothing is absorbed between the two.", "The transition across r²SCAN+rVV10's least direct gap, at Γ, is allowed: its Kane energy 2|p|²/m is 2.85 eV, as a mean over polarisations (0.00 along a, 8.6 along b and 0.00 along c).", "Some polarisation reaches 1 per μm at 2.92 eV, and at 3.93 eV all of them do, a spread of 1.01 eV. By axis, it is first reached at 3.93 eV along a, 2.92 eV along b and 3.81 eV along c.", "Up to 10 eV, the mean ε₂, smoothed by 0.1 eV, has 5 peaks, of which the lowest in energy and the most prominent are 3.9 at 4.1 eV, 4.5 at 5.9 eV, 5.5 at 7.8 eV and 5.4 at 9.8 eV.", "The mean indices, the absorption, its onsets and the efficiency are from n and k averaged over the three principal polarisations, whose permittivities are the eigenvalues of the complex tensor. The electronic permittivity is the mean of those eigenvalues in the static limit, and so needn't be the mean index squared.", "Sunlight (AM1.5G) offers 2.9 mA/cm² above the band gap of 2.83 eV, of which a film 500 nm thick on a mirror, with no reflection at its front, absorbs 2.3 by direct transitions. With only the radiative loss of a perfect absorber with that gap, a film's efficiency would be 5.3%."]}, "run_times": {"this_property": ["HSE06 single point with band energies (20 atoms, 54 k-points, bands at 6 k-points): 24 s on 16 vCPUs (Intel Xeon).", "r²SCAN+rVV10 single point with independent-particle optics (20 atoms, 72 k-points, 36-point k-mesh for the optics, 108 bands, k·p interpolation between the k-points): 75 s on 4 vCPUs (Intel Xeon).", "r²SCAN+rVV10 single point with independent-particle optics (20 atoms, 72 k-points, 1 k-point for the optics, 29 empty bands): 37 s on 4 vCPUs (Intel Xeon).", "Together these used 14 vCPU-minutes."]}}